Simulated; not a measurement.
{"formula": "Ca3Rh2Pd2As4", "space_group": "P-3m1", "property": "relaxed structure and formation energy", "method": {"name": "r²SCAN", "program": "dft", "known_error": "On compounds other than oxides and halides in our tests, it missed measured formation enthalpies by 0.06 eV per atom and volumes by 1.6% on average. Its competing phases and elements may have used any of our builds. Put on one zero, their energies agreed within 0.13 meV per atom in nine of ten, but about one magnetic run in fifty ended in another state."}, "notes": ["A learned potential took the relaxation's first steps, and DFT finished it. No distortion of lower symmetry was looked for, except any that an order of spins or orbitals brings, so the crystal may be unstable against one.", "The hull is built from a list of measured and predicted phases of these elements, in the same method. Most of those were relaxed by a learned potential and then loosely by DFT, which in a few left the potential's cell as it was.", "In our tests the cohesive energies of 22 transition metals missed by 0.4 eV per atom on average, and a compound carries its elements' errors in proportion.", "The states at the Fermi level are averaged over about 0.1 eV.", "A label such as Ca1 counts that element's sites, in the structure's order.", "Our list of phases has no other structure of this formula, so none was compared."], "values": {"formation_energy_eV_per_atom": -0.942, "energy_above_hull_meV_per_atom": 36, "cohesive_energy_eV_per_atom": 4.29, "band_gap_eV": 0.0, "states_at_fermi_level_per_eV_per_atom": 0.51, "unenhanced_sommerfeld_coefficient_mJ_per_K2_per_mol_of_atoms": 1.21, "density_g_per_cm3": 6.15, "volume_Å3_per_atom": 20.58, "magnetic_order": "none", "dimensions_of_bonding": 3, "is_polar": false, "nearest_neighbours_Å": {"Rh–As": 2.39, "Pd–As": 2.4, "Ca–As": 3.09}, "neighbours": {"Ca1": "6 As at 3.19 Å and 6 Pd at 3.19 Å [CaAs₆ octahedron, angles 82 to 98°]", "Ca2": "6 As (3 at 3.09 and 3 at 3.15 Å) and 3 Pd at 3.14 Å [CaAs₆ octahedron, angles 83 to 96°]", "Rh": "4 As (1 at 2.39 and 3 at 2.47 Å) and 3 Rh at 3.02 Å [RhAs₄, with angles of 103 and 115°]", "Pd": "3 As at 2.40 Å [PdAs₃ trigonal plane]", "As1": "3 Pd at 2.40 Å and 6 Ca (3 at 3.15 and 3 at 3.19 Å)", "As2": "4 Rh (1 at 2.39 and 3 at 2.47 Å) and 3 Ca at 3.09 Å"}, "shortest_distances_of_other_pairs_Å": {"Ca–Rh": 3.47}, "lowest_mixture_of_other_formulas": [{"formula": "CaPdAs", "space_group": "P-6m2", "share_of_atoms": 0.545, "formation_energy_eV_per_atom": -1.058, "structure_is_by_analogy": true}, {"formula": "Ca5Rh19As12", "space_group": "P-62m", "share_of_atoms": 0.317, "formation_energy_eV_per_atom": -0.804, "structure_is_by_analogy": true}, {"formula": "CaAs", "space_group": "P-62m", "share_of_atoms": 0.094, "formation_energy_eV_per_atom": -1.288, "structure_is_from": "the Materials Project"}, {"formula": "RhAs2", "space_group": "P2_1/c", "share_of_atoms": 0.044, "formation_energy_eV_per_atom": -0.568, "structure_is_from": "the Materials Project"}], "energy_above_that_mixture_meV_per_atom": 36}, "structure": {"cell": {"a": 4.163, "c": 15.082}, "sites": [["Ca", "1a", 0, 0, 0], ["Ca", "2c", 0, 0, 0.2736], ["Rh", "2d", "1/3", "2/3", 0.4394], ["Pd", "2d", "1/3", "2/3", 0.8605], ["As", "2d", "1/3", "2/3", 0.1387], ["As", "2d", "1/3", "2/3", 0.598]], "relaxed_in": "r²SCAN", "before_relaxation": {"source": "a calculated one from the Alexandria database", "space_group": "P-3m1", "cell": {"a": 4.196, "c": 15.171}, "sites": [["Ca", "1a", 0, 0, 0], ["Ca", "2c", 0, 0, 0.2758], ["Rh", "2d", "1/3", "2/3", 0.4386], ["Pd", "2d", "1/3", "2/3", 0.8586], ["As", "2d", "1/3", "2/3", 0.1374], ["As", "2d", "1/3", "2/3", 0.5981]]}}, "notes_on_the_results": {"notes": ["Through its 6 As, Ca1 shares faces with 2 Ca, edges with 6 Ca and 6 Pd, and corners with 12 Ca (Ca–As–Ca 135°) and 6 Pd. Through its 6 As, Ca2 shares a face with 1 Ca, edges with 6 Ca, 3 Rh and 3 Pd, and corners with 6 Ca (Ca–As–Ca 135°), 6 Rh and 3 Pd. Through its 4 As, Rh shares edges with 3 Ca and 3 Rh, and corners with 6 Ca and 6 Rh (Rh–As–Rh 115°). Through its 3 As, Pd shares edges with 6 Ca, and corners with 6 Ca and 6 Pd (Pd–As–Pd 120°).", "The formation energy is relative to fcc Ca, fcc Rh, fcc Pd (ferromagnetic in r²SCAN, unlike the real metal; the moments lower that metal by about 10 meV per Pd atom) and black As (not its usual form).", "No lower state came from starting with parallel or opposed spins."]}, "run_times": {"relaxation_and_ground_state": ["The learned potential PET-MAD, first guess at the structure, which DFT may not use (11 atoms): 14 s on 4 vCPUs (AMD EPYC).", "r²SCAN single point, 9 runs (11 atoms): from 10 s (300 k-points, light settings) to 31 s (225 k-points, spin-polarised, light settings) on 4 vCPUs (AMD EPYC), summing to 2.9 min.", "r²SCAN single point, 3 runs (22 atoms, spin-polarised, light settings): from 17 s (144 k-points) to 44 s (150 k-points) on 16 vCPUs (AMD EPYC), summing to 97 s.", "r²SCAN relaxation (11 atoms, 225 k-points, 6 steps): 11 s on 16 vCPUs (AMD EPYC).", "r²SCAN single point with band energies (11 atoms, 225 k-points, bands at 146 k-points): 10 s on 16 vCPUs (AMD EPYC).", "Together these used 44 vCPU-minutes."]}}